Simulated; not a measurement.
{"step": "CH3O* → HCHO* + H*", "face": "C54-TiSi₂(131)", "about": "Part of a network of reactions for the thermal atomic layer deposition of TiSi2 on itself. The slab was cut from the crystal at rev-vdW-DF2's lattice (a = 4.805, b = 8.267, c = 8.541 Å), and is 7.5 Å thick, with its lowest 50% of atoms held and Si and Ti outermost. In rev-vdW-DF2 its surface energy is 10% above that of the lowest face that was tried, (111), at chemical potentials midway between those of the film's equilibria with its two neighbouring solids. In rev-vdW-DF2's tests of this slab with Cl, CO and an adatom, a finer k-mesh than the energies' moved an energy of adsorption by up to 0.01 eV (0.8%), a wider cell (where the site was the same) by 0.008 eV (0.5%), and more held layers by 0.01 eV (0.7%), where the percentages are of those energies' mean size. By rev-vdW-DF2's static energies this ending would take up more Si even at the film's Si-poor limit, so a lone fragment here binds to a face that would probably be partly covered. The film is taken to be this form of the crystal, though it may grow in another, or be amorphous.", "method": "Plane-wave PAW DFT in our DFT code. rev-vdW-DF2 made the structures and vibrations, from starts that learned potentials proposed, and r²SCAN+rVV10, optB88-vdW and RPBE are single points on those structures. optB88-vdW is close kin to rev-vdW-DF2, so their agreement shows little, and RPBE has no dispersion, so it binds large fragments too weakly. A star marks what is adsorbed. Each fragment is alone in its cell on a clean face, where a film that grows is crowded and rough. Energies are electronic, with no zero-point energy unless they say so. The slab is Ti24Si48, with its lowest 36 atoms held, in a cell of 1.11 nm² by 25 Å, with a dipole correction. Its k-mesh is 2×2 shifted for structures and 3×3 shifted for energies, which are extrapolated from a Gaussian smearing of 0.2 eV. Each energy had a search for lower electronic states. rev-vdW-DF2's also tested for a magnet, and the other methods have spin only where it found one. Wavenumbers are with the slab held still, so by the reduced mass the stretch of a bond to one of its atoms is too low, by up to about half where that atom is much the lighter. Reactants and products are each at their lowest found, and apart, from runs that aren't among those timed here. Atoms count as bonded within 1.22 times the sum of their covalent radii plus 0.1 Å, and hollows of different stacking aren't told apart.", "search": "The learned potential PET-MAD began 18 scans and 40 guesses with the bonds half made, and refined the lowest, which it also tried at 24 other places. Another learned potential climbed from 32 copies of the lowest tops. DFT tried 4 of the lowest paths, and a lower one may exist. Moves between sites and conformers are taken to be faster than the step. One calculator jumped between all these structures, which is the likely cause of any warning on its trajectory's energy.", "known_errors": ["Against 15 barriers of small molecules on Ru, Rh, Ir and NiAl, derived from measurements (three are those of functionals that match molecular beams, one of them RPBE), the mean absolute error was 0.41 eV (46% of the mean size) in rev-vdW-DF2, 0.50 (55%) in r²SCAN+rVV10, 0.35 (39%) in optB88-vdW and 0.16 (18%) in RPBE. On average rev-vdW-DF2 put the 7 from the gas 0.56 eV (77%) too low, the 5 splittings on the surface 0.29 eV (31%) too low and the 3 recombinations 0.28 eV (22%) too high. In rev-vdW-DF2, 29 differences between them of over 0.2 eV (0.87 on average) were 58% off, and 86% had the right sign. So rev-vdW-DF2 missed our pass mark (0.2 eV and 25%, with differences under 50% off and 85% right in sign). RPBE met it. Trends between faces are barely tested. No measured case had a halogen, a precursor or a large ligand, or was on Mo or a silicide.", "A random 162 steps were searched again on PET-MAD alone, about three times as hard and from another seed. In rev-vdW-DF2 its top was over 0.1 eV lower (about 14% of a typical barrier) in 24, and that much higher in 11. Only 10 of the lower ones were converged saddles that lead to the products, and those were at most 0.5 eV lower.", "As a test of the program alone, VASP made r²SCAN+rVV10 single points on the same structures for 1099 steps of smaller fragments without spin. Its barriers differed from our DFT code's by a mean 0.004 eV (0.6% of their mean size), and by at most 0.03."], "outcome": "The top is a saddle that was converged on DFT's forces, with a negative curvature along its mode. DFT relaxations from its two sides gave the structures before and after it. Those could stop at 0.05 eV/Å, so either may be a shelf and no true minimum.", "top_above_the_reactants_eV": {"rev-vdW-DF2": 1.39, "r²SCAN+rVV10": 1.41, "optB88-vdW": 1.38, "RPBE": 1.75, "range": "0.37 eV, 25% of their mean size (0.03 eV without RPBE)"}, "reaction_energy_eV": {"rev-vdW-DF2": 0.45, "r²SCAN+rVV10": 0.45, "optB88-vdW": 0.47, "RPBE": 0.71, "range": "0.26 eV, 50% of their mean size (0.02 eV without RPBE)", "signs": "agree"}, "rates": {"about": "By transition-state theory, at kT/h over the highest in free energy of the top and the two sides, with no tunnelling, diffusion or count of equivalent paths. Where two fragments meet, a constant is per site, and is to be multiplied by both coverages. The adsorbate's atoms vibrate harmonically on a rigid slab, with imaginary modes and those under 50 cm⁻¹ raised to that, which understates the entropy of what is loosely bound.", "°C": [200, 300, 400], "forward": {"rev-vdW-DF2_zero_point_change_to_the_top_eV": -0.17, "rev-vdW-DF2_prefactor_over_the_top_at_300_°C_per_s": "1.2e+11", "log10_rate_constant_per_s": {"rev-vdW-DF2": [-1.9, 0.4, 2.0], "r²SCAN+rVV10": [-2.1, 0.2, 1.8], "optB88-vdW": [-1.9, 0.4, 2.0], "RPBE": [-5.8, -2.8, -0.7], "range": [3.9, 3.2, 2.7], "range_without_RPBE": [0.2, 0.2, 0.2]}}, "backward": {"rev-vdW-DF2_zero_point_change_to_the_top_eV": -0.04, "rev-vdW-DF2_prefactor_over_the_top_at_300_°C_per_s": "7.9e+12", "log10_rate_constant_per_s": {"rev-vdW-DF2": [3.3, 5.0, 6.3], "r²SCAN+rVV10": [3.1, 4.9, 6.1], "optB88-vdW": [3.6, 5.2, 6.4], "RPBE": [2.2, 4.1, 5.5], "range": [1.4, 1.1, 0.9], "range_without_RPBE": [0.5, 0.3, 0.3]}}}, "in_rev-vdW-DF2": {"apart": {"CH3O*": "O to 1 Ti", "HCHO*": "C to 1 Si; O to 1 Ti", "H*": "H to 2 Ti"}, "along_the_path": {"before": {"eV_against_the_top_on_the_structures_mesh": -1.0, "parting_C1–H2_Å": 1.1, "bonded": "O to 2 Ti"}, "top": {"eV_against_the_top_on_the_structures_mesh": 0.0, "parting_C1–H2_Å": 1.75, "bonded": "C to 1 Ti; H to 1 Si and 1 Ti; O to 2 Ti"}, "after": {"eV_against_the_top_on_the_structures_mesh": -0.04, "parting_C1–H2_Å": 2.17, "bonded": "C to 1 Ti; H to 1 Si and 1 Ti; O to 2 Ti"}}, "at_the_top": {"bonds_to_the_slab_Å": {"C1–Ti(s)": [2.2], "H2–Si(s)": [1.79], "H2–Ti(s)": [1.84], "O5–Ti(s)": [2.04, 2.07]}, "own_bonds_Å": {"C1–H3": 1.1, "C1–H4": 1.1, "C1–O5": 1.38}, "bader_charge_e": -1.09, "bader_charges_e": {"C1": 0.31, "H2": -0.3, "H3": 0.02, "H4": 0.04, "O5": -1.16}, "work_function_eV": {"clean": 4.38, "with_it": 4.26}, "d_band_centre_of_the_bonded_atoms_when_clean_eV": 1.09, "largest_move_of_a_slab_atom_Å": 0.89, "wavenumbers_cm-1": "581i 147 213 281 372 433 550 832 946 1111 1143 1389 1415 2927 3011", "structure_Å": "C1 0.00 0.00 1.93; H2 -1.03 1.17 1.14; H3 -0.86 -0.66 2.11; H4 0.36 0.54 2.81; O5 1.02 -0.56 1.19; Ti(s) 0.37 0.94 -0.02; Si(s) -2.11 2.10 0.05; Ti(s) 1.34 -1.85 -0.41"}}, "notes_on_the_results": {"doubts": ["The top moves an atom of the slab by 0.89 Å, so it doesn't simply lie on the face as that was cut."]}, "run_times": ["a search for a fragment's poses with the learned potential PET-MAD (77 atoms): 218 s on 16 vCPUs (Intel Xeon).", "a search for a step's saddles with the learned potential PET-MAD (77 atoms): 644 s on 16 vCPUs (AMD EPYC).", "rev-vdW-DF2 search for a saddle and its ends in our DFT code, with the learned potential PET-MAD choosing the steps, 2 runs (77 atoms): 683 to 1,289 s each on 16 vCPUs (AMD EPYC, Intel Xeon).", "rev-vdW-DF2 relaxation of a slab in our DFT code (72 atoms): 31 s on 16 vCPUs (AMD EPYC).", "rev-vdW-DF2 single point on a slab in our DFT code, with a search for lower electronic states, 3 runs (72 to 77 atoms): 14 to 383 s each on 16 vCPUs (AMD EPYC, Intel Xeon).", "r²SCAN+rVV10 single point on a slab in our DFT code, with a search for lower electronic states, 2 runs (72 to 77 atoms): 104 to 176 s each on 16 vCPUs (AMD EPYC, Intel Xeon).", "optB88-vdW single point on a slab in our DFT code, with a search for lower electronic states, 2 runs (72 to 77 atoms): 31 to 363 s each on 16 vCPUs (AMD EPYC, Intel Xeon).", "RPBE single point on a slab in our DFT code, with a search for lower electronic states, 2 runs (72 to 77 atoms): 40 to 84 s each on 16 vCPUs (Intel Xeon).", "searches for saddles and their ends with a learned potential, and not DFT (77 atoms): 30 s on one shared H100.", "rev-vdW-DF2 force constants of an adsorbate by finite differences in our DFT code (77 atoms): 623 s on 16 vCPUs (Intel Xeon)."]}